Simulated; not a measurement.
{"formula": "YNi4Sn", "space_group": "Cmmm", "property": "relaxed structure and formation energy", "method": {"name": "r²SCAN", "program": "our DFT code", "known_error": "On alloys and other crystals with few anions or none in our tests, it missed measured formation enthalpies by 0.05 eV per atom and volumes by 1.5% on average. Its competing phases and elements may have used any of our builds. Put on one zero, their energies agreed within 0.13 meV per atom in nine of ten, but about one magnetic run in fifty ended in another state."}, "notes": ["A learned potential took the relaxation's first steps, and DFT finished it. No distortion of lower symmetry was looked for, except any that an order of spins or orbitals brings, so the crystal may be unstable against one.", "The values with spin–orbit coupling rest on a further run, with no atom moved. All the others leave it out.", "The hull is built from a list of measured and predicted phases of these elements, in the same method. Most of those were relaxed by a learned potential and then loosely by DFT, which in a few left the potential's cell as it was.", "In our tests the cohesive energies of 22 transition metals missed by 0.4 eV per atom on average, and a compound carries its elements' errors in proportion.", "The states at the Fermi level are averaged over about 0.1 eV.", "A label such as Ni1 counts that element's sites, in the structure's order.", "The formation energy is relative to hcp Y (ferromagnetic in r²SCAN, unlike the real metal; the moments lower that metal by about 40 meV per Y atom), ferromagnetic fcc Ni and grey Sn.", "r²SCAN puts grey tin, the reference for Sn, about 0.1 eV per atom too far below white tin, the metal (against the real difference in Mehl et al., arXiv:2010.07168). So a metal's formation energy can be about 0.1 eV too high for each Sn atom, as our fit to measured intermetallics also finds, with a wide scatter. That changes its energy above the hull only where elemental Sn is a competing phase."], "values": {"formation_energy_eV_per_atom": -0.358, "energy_above_hull_meV_per_atom": 19, "cohesive_energy_eV_per_atom": 4.69, "band_gap_eV": 0.0, "states_at_fermi_level_per_eV_per_atom": 0.79, "unenhanced_sommerfeld_coefficient_mJ_per_K2_per_mol_of_atoms": 1.86, "density_g_per_cm3": 8.17, "volume_Å3_per_atom": 14.99, "magnetic_order": "none", "formation_energy_with_spin_orbit_eV_per_atom": -0.358, "band_gap_with_spin_orbit_eV": 0.0, "states_at_fermi_level_with_spin_orbit_per_eV_per_atom": 0.79, "dimensions_of_bonding": 3, "is_polar": false, "nearest_neighbours_Å": {"Ni–Ni": 2.46, "Ni–Sn": 2.54, "Y–Ni": 2.77}, "neighbours": {"Y": "14 Ni (2 at 2.77, 4 at 2.99 and 8 at 3.25 Å) and 4 Sn at 3.23 Å", "Ni1": "6 Ni (4 at 2.46 and 2 at 2.50 Å), 2 Sn at 2.54 Å and 4 Y at 3.25 Å [icosahedron]", "Ni2": "6 Ni (4 at 2.46 and 2 at 2.75 Å), 2 Sn at 2.61 Å and 3 Y (1 at 2.77 and 2 at 2.99 Å)", "Sn": "8 Ni (4 at 2.54 and 4 at 2.61 Å) and 4 Y at 3.23 Å [distorted icosahedron]"}, "lowest_mixture_of_other_formulas": [{"formula": "YNi5Sn", "space_group": "P6_3/mmc", "share_of_atoms": 0.875, "formation_energy_eV_per_atom": -0.329, "structure_is_by_analogy": true}, {"formula": "YNiSn", "space_group": "Pnma", "share_of_atoms": 0.125, "formation_energy_eV_per_atom": -0.708, "structure_is_from": "the Materials Project"}], "energy_above_that_mixture_meV_per_atom": 19}, "structure": {"cell": {"a": 5.008, "b": 8.818, "c": 4.074}, "sites": [["Y", "2a", 0, 0, 0], ["Ni", "4f", 0.25, 0.25, 0.5], ["Ni", "4i", 0, 0.3145, 0], ["Sn", "2c", 0.5, 0, 0.5]], "relaxed_in": "r²SCAN", "before_relaxation": {"source": "a guess, made by putting other elements into another crystal's structure, and relaxing or resizing it with learned potentials", "space_group": "Cmmm", "cell": {"a": 4.994, "b": 8.855, "c": 4.071}, "sites": [["Y", "2a", 0, 0, 0], ["Ni", "4f", 0.25, 0.25, 0.5], ["Ni", "4i", 0, 0.3159, 0], ["Sn", "2c", 0.5, 0, 0.5]]}}, "repeats": [{"of": "relaxation and ground state", "report": ["VASP relaxed YNi₄Sn again in r²SCAN, from our DFT code's structure but with its own starting spins, with VASP's own PAW files and energies of the elements. Our DFT code's values are in brackets.", "It has space group Cmmm, with a = 5.002 Å (5.008 Å), b = 8.834 Å (8.818 Å), c = 4.070 Å (4.074 Å), and no atom shifted by more than 0.002 Å within the cell.", "Formation energy: −0.356 eV per atom (−0.358).", "Volume: 14.99 Å³ per atom (14.99).", "Gap: 0.00 eV (0.00)."], "run_times": {"this_calculation": ["The learned potential PET-OMat, finite-difference Hessian to precondition DFT's relaxation, 3 runs (6 atoms): 13 to 14 s each on 4 vCPUs (Intel Xeon), summing to 40 s."]}}], "notes_on_the_results": {"notes": ["Another structure of this formula, one built by analogy with a form of LuNi₄Sn, in space group F-43m, lies 30 meV per atom above the crystal.", "The relaxed crystal is itself among the listed phases, one built by analogy with a form of YNi₄Si.", "No lower state came from starting with parallel or opposed spins. The first, coarse run had moments, which died in the relaxation."]}, "run_times": {"relaxation_and_ground_state": ["The learned potential PET-OMat, first guess at the structure, which DFT may not use (6 atoms): 12 s on 4 vCPUs (Intel Xeon).", "Our DFT code, r²SCAN single point, 14 runs: from 8 s (6 atoms, 96 k-points, spin-polarised) to 33 s (12 atoms, 180 k-points, spin-polarised, light settings) on 4 vCPUs (AMD EPYC), summing to 4.0 min.", "Our DFT code, r²SCAN single point, 3 runs (12 atoms, 180 k-points, spin-polarised, light settings): 10 to 15 s each on 16 vCPUs (AMD EPYC), summing to 38 s.", "Our DFT code, r²SCAN relaxation, 2 runs (6 atoms, 420 k-points, spin-polarised): 10 s (5 steps) and 13 s (4 steps) on 16 vCPUs (AMD EPYC).", "Our DFT code, r²SCAN single point with band energies (6 atoms, 504 k-points, bands at 393 k-points): 12 s on 16 vCPUs (AMD EPYC).", "Our DFT code, r²SCAN single point with density of states (6 atoms, 216 k-points, 1,728-point k-mesh for the density of states): 19 s on 4 vCPUs (AMD EPYC).", "Our DFT code, r²SCAN+SOC single point with density of states (6 atoms, 216 k-points, 1,728-point k-mesh for the density of states): 19 s on 16 vCPUs (AMD EPYC).", "Together these used 43 vCPU-minutes."]}}